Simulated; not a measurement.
{"formula": "Sc2S3", "space_group": "Fddd", "property": "point defect", "of": {"defect": "N on S's site", "site": ["S", "32h", 0.1166, 0.3702, 0.2056]}, "method": {"name": "HSE06 supercell at one k-point, with the atoms held where r²SCAN left them after a search in PBEsol, and corrected for its size", "program": "VASP 6.6.1, with our DFT code for the band gap and the permittivities, and pydefect 0.10.1 for the correction", "known_error": "Only two deep acceptors' levels were checked, which were 0.06 and 0.13 eV deeper than measured."}, "notes": ["Charges from +1 to −1 were calculated, in a supercell of 60 atoms whose images lie 10.4 Å apart. There, at one mean-value k-point, away from Γ, VASP relaxed nine defect structures with PBEsol, and then, with r²SCAN, the best at each charge that the defect held. A relaxation stops, often at its first step in the second functional, once it is predicted to gain under 4 meV more in the first or 8 meV in the second, and that gain is counted. One that runs out of steps may have up to 50 meV left. The size correction (after Kumagai and Oba) uses a static permittivity of 19 to 20 by axis. Of two sites it is on the one that is lowest at a charge of −1, by 0.06 eV in PBEsol. Its other charges were started only there, and on another site its levels may differ.", "Only the nearest neighbours are listed, so longer bonds may be left out.", "The remaining notes are on the crystal's structure and ground state.", "The gap in r²SCAN is typically 20 to 30% too narrow, by our tests."], "structure": {"origin_choice": 2, "cell": {"a": 7.414, "b": 10.418, "c": 22.121}, "sites": [["Sc", "16g", 0.125, 0.125, 0.0414], ["Sc", "16g", 0.125, 0.125, 0.3775], ["S", "16e", 0.3654, 0.125, 0.125], ["S", "32h", 0.1166, 0.3702, 0.2056]], "relaxed_in": "r²SCAN", "starting_structure": "a calculated one from the Materials Project"}, "values": {"host_band_gap_eV": 1.99, "stable_charges": [1, -1], "transition_levels": [{"charges": "+1/-1", "above_valence_band_eV": 0.36, "below_conduction_band_eV": 1.64}]}, "ground_state": {"method": "r²SCAN", "program": "our DFT code", "energy_above_hull_meV_per_atom": 0, "magnetic_order": "none"}, "notes_on_the_results": {"notes": ["VASP then ran HSE06 on two of the defect's structures and on the perfect cell, with the atoms held. Those are the states that were stable in r²SCAN or might become so, and the hybrid hasn't tested any other charge. The valence-band top is the perfect cell's highest level, moved by r²SCAN's step from its k-point to the true top, and the gap of 2.0 eV is HSE06's by our DFT code.", "As the Fermi level rises through the gap, the defect's charge goes from +1 to −1. (+1/−1) lies 0.36 eV above the valence-band top and 1.64 eV below the conduction-band bottom. It takes more than one electron at once (negative U), and there the charge 0 lies 0.33 eV higher by a hydrogen-like estimate.", "Counting from the valence-band top, the study from r²SCAN's energies, in the same gap, has (+1/−1) at 0.21 eV.", "At a charge of −1, it has 4 Sc at 2.09 to 2.24 Å, where S had 4 Sc at 2.56 to 2.61 Å, and lies 0.5 Å off the site. At a charge of +1, it has 1 S at 1.81 Å and 3 Sc at 2.08 to 2.76 Å, where S had 4 Sc at 2.56 to 2.61 Å (of which 1 Sc is now 3.03 Å away), and lies 1.2 Å off the site."]}, "run_times": {"this_property": ["Our DFT code, r²SCAN single point (20 atoms, 24 k-points): 10 s on 4 vCPUs (AMD EPYC).", "Our DFT code, HSE06 single point (20 atoms, 48 k-points): 1.7 min on 32 vCPUs (AMD EPYC).", "Our DFT code, r²SCAN single point with band energies (20 atoms, 63 k-points, bands at 4 k-points): 13 s on 4 vCPUs (AMD EPYC).", "Our DFT code, r²SCAN DFPT Γ-point phonons, permittivity and Born charges with their ground state (20 atoms, 48 k-points, further k-points of its own for the field's response): 70 s on 16 vCPUs (AMD EPYC).", "pydefect, finite-size charge corrections, 19 runs: 2 to 3 s each on 4 vCPUs (AMD EPYC), summing to 50 s.", "Its runs, timed or not, include those on the perfect crystal, and the semilocal search for the defect's structures."]}}